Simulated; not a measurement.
{"formula": "Cs2ZrO3", "space_group": "Cmcm", "property": "effective masses", "method": {"name": "r²SCAN without spin–orbit coupling or phonons, as the bare bands' conductivity masses, averaged over each edge's carriers at 300 K", "program": "The DFT code and BoltzTraP2 26.3.1", "known_error": "We have no test on bands as narrow as its holes', whose masses depend strongly on the functional, and whose real carriers often hop as small polarons, while in our tests the electrons' masses of 12 semiconductors were 8% off HSE06's."}, "notes": ["A carrier's mass is the harmonic mean over directions.", "The distance to the next band is the least at one k-point, among the states within 0.1 eV of the edge.", "Coordinates of k are in the reciprocal axes of the conventional cell.", "The remaining notes are on the crystal's structure and ground state.", "The gap in r²SCAN is typically 20 to 30% too narrow, by our tests."], "values": {"electron_mass_mₑ": 0.91, "electron_masses_by_direction_mₑ": {"along a": 0.65, "along c": 0.69, "along b": 3.3}, "electron_density_of_states_mass_mₑ": 1.0, "effective_density_of_conduction_states_at_300_K_per_cm3": 2.6e+19, "conduction_bottom_at": "zone-boundary point k = (1, 0, 0)", "distance_to_the_next_conduction_band_eV": 0.5, "hole_mass_mₑ": 4.0, "hole_masses_by_direction_mₑ": {"along c": 2.0, "along b": 5.9, "along a": 13}, "hole_density_of_states_mass_mₑ": 7.8, "effective_density_of_valence_states_at_300_K_per_cm3": 5.5e+20, "valence_top_at": "zone-boundary point k = (1, 0, 0)", "distance_to_the_next_valence_band_eV": 0.0}, "structure": {"cell": {"a": 11.35, "b": 7.73, "c": 5.954}, "sites": [["Cs", "8g", 0.1632, 0.1459, 0.25], ["Zr", "4c", 0, 0.5833, 0.25], ["O", "4c", 0, 0.8313, 0.25], ["O", "8e", 0.3824, 0, 0]], "relaxed_in": "r²SCAN", "starting_structure": "a calculated one from the Materials Project"}, "ground_state": {"method": "r²SCAN", "program": "dft", "energy_above_hull_meV_per_atom": 0, "magnetic_order": "none"}, "run_times": {"this_property": ["r²SCAN single point with band energies, 2 runs (12 atoms, 36 k-points): 14 s (bands at 45 k-points) and 14 s (bands at 34 k-points) on 4 vCPUs (AMD EPYC).", "r²SCAN single point with band energies, 4 runs (12 atoms, 36 k-points): from 11 s (bands at 253 k-points) to 19 s (bands at 320 k-points) on 16 vCPUs (AMD EPYC), summing to 54 s.", "BoltzTraP2, band interpolation and Boltzmann transport (12 atoms, 7 bands, 555 irreducible k-points): 23 s on 4 vCPUs (AMD EPYC).", "Together these used 18 vCPU-minutes."]}}